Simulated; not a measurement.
{"formula": "BaTi2O5", "space_group": "Pnma", "property": "point defect", "of": {"defect": "Nb on Ti's site", "site": ["Ti", "4c", 0.2662, 0.25, 0.8974]}, "method": {"name": "HSE06 supercell at one k-point, with the atoms held where r²SCAN left them after a search in PBEsol, and corrected for its size", "program": "VASP 6.6.1, with our DFT code for the band gap and the permittivities, and pydefect 0.10.1 for the correction", "known_error": "Twenty donors' levels were 0.13 eV from measured ones on average, but the eight deeper than 0.1 eV were 0.3 off and the worst 1.2."}, "notes": ["Where Nb has a partly filled d or f shell, its levels are less sure, since its structures and spins are r²SCAN's, and a hybrid too can misplace such a shell.", "Only the nearest neighbours are listed, so longer bonds may be left out.", "The remaining notes are on the crystal's structure and ground state.", "In a wide-gap oxide of Ti, V, Nb, Ta, Mo or W, the gap in r²SCAN is typically 0 to 15% below the measured edge of absorption, by our tests."], "caution": "Some of these results are doubtful; see the notes after them.", "structure": {"cell": {"a": 10.304, "b": 3.919, "c": 10.913}, "sites": [["Ba", "4c", 0.05, 0.25, 0.177], ["Ti", "4c", 0.1468, 0.25, 0.5923], ["Ti", "4c", 0.2662, 0.25, 0.8974], ["O", "4c", 0.0996, 0.25, 0.9246], ["O", "4c", 0.1992, 0.25, 0.417], ["O", "4c", 0.2654, 0.25, 0.7201], ["O", "4c", 0.3258, 0.25, 0.0694], ["O", "4c", 0.4893, 0.25, 0.8508]], "relaxed_in": "r²SCAN", "starting_structure": "a calculated one from the Materials Project"}, "values": {"host_band_gap_eV": 4.54, "stable_charges": [1, 0, -1], "transition_levels": [{"charges": "+1/0", "above_valence_band_eV": 3.93, "below_conduction_band_eV": 0.6}, {"charges": "0/-1", "above_valence_band_eV": 4.44, "below_conduction_band_eV": 0.09}]}, "ground_state": {"method": "r²SCAN", "program": "our DFT code", "energy_above_hull_meV_per_atom": 1, "magnetic_order": "none"}, "notes_on_the_results": {"notes": ["Charges from +1 to −1 were calculated, in a supercell of 96 atoms whose images lie 10.3 Å apart. There, at one mean-value k-point, away from Γ, VASP relaxed ten defect structures with PBEsol, and then, with r²SCAN, the best at each charge that the defect held. A relaxation stops, often at its first step in the second functional, once it is predicted to gain under 4 meV more in the first or 8 meV in the second, and that gain is counted. One that runs out of steps may have up to 50 meV left. The size correction (after Kumagai and Oba) uses a static permittivity of 15 to 25 by axis. Of two sites it is on the one that is lowest at a charge of +1, by 0.14 eV in PBEsol. Its other charges were started only there, and on another site its levels may differ.", "VASP then ran HSE06 on four of the defect's structures and on the perfect cell, with the atoms held. Those are the states that were stable in r²SCAN or might become so, and the hybrid hasn't tested any other charge. The valence-band top is the perfect cell's highest level, moved by r²SCAN's step from its k-point to the true top, and the gap of 4.5 eV is HSE06's by our DFT code.", "As the Fermi level rises through the gap, the defect's charge goes from +1 to 0, then −1. (+1/0) lies 3.93 eV above the valence-band top and 0.60 eV below the conduction-band bottom. (0/−1) lies 4.44 eV above the valence-band top and 0.09 eV below the conduction-band bottom.", "Counting from the valence-band top, the study from r²SCAN's energies, in the same gap, has (+1/0) at 3.85 eV; (0/−1) unsettled at 4.06 eV. That study's energy at a charge of 0 isn't plain r²SCAN's, whose self-interaction tends to spread a carrier. The trapped electron's energy is taken from its orbital, as calculated in the same structure without that carrier.", "At a charge of +1, it has 6 O at 1.84 to 2.24 Å, where Ti had 6 O at 1.74 to 2.35 Å. At a charge of 0, with one unpaired electron and 69% of the atoms' spin on one Nb, it has 5 O at 1.85 to 2.07 Å, where Ti had 5 O at 1.74 to 2.00 Å. At a charge of −1, it has 6 O at 1.86 to 2.22 Å, where Ti had 6 O at 1.74 to 2.35 Å.", "At a charge of −1, HSE06 leaves a force of 0.8 eV/Å, net of any in the perfect cell, on an atom, so that state might gain up to some tenths of an eV by relaxing. With self-interaction taken out, the study in r²SCAN traps an electron 0.69 eV from the conduction-band bottom, at a charge of 0. Methods can differ by half an eV or more on such a carrier, even on one structure.", "The level (0/−1) lies so near the conduction-band bottom that the charge −1 may not be stable. In such a compound of Ti, HSE06's gap may be too wide as well as too narrow, and the levels' depths err with it."]}, "run_times": {"this_property": ["Our DFT code, r²SCAN single point (32 atoms, 24 k-points): 22 s on 4 vCPUs (AMD EPYC).", "Our DFT code, HSE06 single point with band energies (32 atoms, 12 k-points, bands at 1 k-point): 1.8 min on 16 vCPUs (AMD EPYC).", "Our DFT code, r²SCAN single point with band energies (32 atoms, 48 k-points, bands at 4 k-points): 11 s on 16 vCPUs (AMD EPYC).", "Our DFT code, r²SCAN DFPT Γ-point phonons, permittivity and Born charges with their ground state (32 atoms, 24 k-points, further k-points of its own for the field's response): 1.7 min on 16 vCPUs (AMD EPYC).", "pydefect, finite-size charge corrections, 18 runs: 2 to 4 s each on 4 vCPUs (AMD EPYC), summing to 49 s.", "Its runs, timed or not, include those on the perfect crystal, and the semilocal search for the defect's structures."]}}